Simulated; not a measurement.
{"formula": "Mg3TaPt4", "space_group": "P4/mmm", "property": "Bader charges", "method": {"name": "r²SCAN, with Bader's analysis of the density", "program": "our DFT code", "known_error": "In our tests on over 100 crystals, our DFT code's and VASP's mean charges of an element differed by 0.01 e in the median, and by about 0.3 e at most, in perchlorates, where our DFT code's match a calculation with all the electrons."}, "notes": ["Sites are numbered by element in the order of the structure's list, and are given only where an element's atoms differ by 0.05 e or more.", "A Bader charge is not an oxidation state: in a salt it's usually smaller, and in an alloy it also counts how the atoms share the space.", "Our own script averages the atoms' charges, and gives any maximum of the density on a bond between two like atoms of a non-metal or metalloid to those atoms.", "Electrons between the atoms, as in an electride, count as an atom's unless the density has a maximum there.", "The values leave out spin–orbit coupling."], "structure": {"cell": {"a": 2.909, "c": 14.823}, "sites": [["Mg", "1a", 0, 0, 0], ["Mg", "2g", 0, 0, 0.2426], ["Ta", "1b", 0, 0, 0.5], ["Pt", "2h", 0.5, 0.5, 0.1219], ["Pt", "2h", 0.5, 0.5, 0.3719]], "relaxed_in": "r²SCAN", "starting_structure": "a calculated one from the Alexandria database"}, "values": {"mean_charges_e": {"Mg": 1.61, "Ta": 1.33, "Pt": -1.54}, "charges_of_unlike_sites_e": {"Pt1": -1.65, "Pt2": -1.43}, "mean_basin_volumes_Å3": {"Mg": 5.2, "Ta": 13.2, "Pt": 24.2}}, "ground_state": {"method": "r²SCAN", "program": "our DFT code", "energy_above_hull_meV_per_atom": 15, "magnetic_order": "none"}, "run_times": {"this_property": ["Our DFT code, r²SCAN single point with Bader charges (8 atoms, 676 k-points): 19 s on 4 vCPUs (AMD EPYC)."]}}